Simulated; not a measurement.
{"formula": "FeCr2S4", "space_group": "Fd-3m", "property": "relaxed structure and ground state", "method": {"name": "PBE0", "program": "dft", "in_general": "The crystal is relaxed with density functional theory in a plane-wave PAW code, using PBE0, a hybrid functional with a quarter of exact exchange, with spin. DFT starts from a learned potential's guess (PET-MAD or PET-OMat) where that lies near the starting structure, and from the starting structure too where the guess goes far. A few collinear magnetic orders are tried wherever a moment survives, and the relaxation keeps the starting symmetry unless such an order lowers it. All this is at 0 K, for perfectly ordered crystals, without zero-point energy, spin–orbit coupling, a Hubbard U or long-range dispersion forces. Here r²SCAN relaxes each crystal first and searches its magnetic orders. PBE0 then relaxes it again on a coarser k-mesh, and its energy is corrected to the usual mesh by the change that r²SCAN shows between the two. In HSE06, where we tested it, that leaves an error of about 2 meV per atom in an insulator, and up to 20 in a metal. Where both functionals give a crystal no moments and a gap of over 0.15 eV, and r²SCAN shows that the coarser mesh displaces its structure, that is corrected in the same way."}, "caution": "Some of these results are doubtful; see the notes after them.", "values": {"volume_Å3_per_atom": 18.07, "density_g_per_cm3": 3.78, "formation_energy_eV_per_atom": -1.036, "band_gap_eV": 2.48, "least_direct_gap_eV": 2.8, "magnetic_order": "ferrimagnetic", "net_spin_moment_μB_per_formula_unit": 2.0, "largest_atomic_spin_moment_μB": 3.45}, "structure": {"origin_choice": 2, "cell": {"a": 10.04}, "sites": [["Fe", "8a", 0.125, 0.125, 0.125], ["Cr", "16d", 0.5, 0.5, 0.5], ["S", "32e", 0.2607, 0.2607, 0.2607]], "relaxed_in": "PBE0", "starting_structure": "a measured one from the Crystallography Open Database", "before_relaxation": {"space_group": "Fd-3m", "origin_choice": 2, "cell": {"a": 9.998}, "sites": [["Fe", "8a", 0.125, 0.125, 0.125], ["Cr", "16d", 0.5, 0.5, 0.5], ["S", "32e", 0.258, 0.258, 0.258]]}}, "measured": ["Measured at an unlisted temperature: a = 9.998 Å (Riedel et al., Journal of Solid State Chemistry, 1981; COD 9012149). The relaxed volume is 1.3% larger. In the measured cell, the relaxed fractional coordinates put every atom within 0.05 Å of its measured place."], "notes_on_the_results": {"notes": ["Relaxed FeCr₂S₄: space group Fd-3m, 14 atoms in the primitive cell, 18.07 Å³ per atom, 3.78 g/cm³", "Neighbours: Fe has 4 S at 2.36 Å [FeS₄ tetrahedron]. Cr has 6 S at 2.41 Å [CrS₆ octahedron, angles 85 to 95°]. S has 1 Fe at 2.36 Å and 3 Cr at 2.41 Å. The shortest Cr–Cr distance is 3.55 Å.", "Formation energy: −1.036 eV per atom, from ferromagnetic bcc Fe (space group Im-3m), antiferromagnetic bcc Cr (space group Im-3m) and orthorhombic S₈ (space group Fddd).", "Magnetism: ferrimagnetic, with a net moment of 2.00 μB per formula unit (μ₀M = 0.184 T). Spins are parallel out to 3.55 Å, and opposed in all of the Cr–Fe pairs at 4.16 Å and in none of the Fe–Fe pairs at 4.35 Å. The moments within atomic spheres, whose radii are about 0.4 of each atom's shortest bond and so grow with it, are Fe −3.45, Cr 2.79, S −0.10 μB. r²SCAN searched the magnetic orders from 18 collinear starts. PBE0 ran two states with opposed spins, and at least the lowest was then relaxed in it, as were parallel spins. In PBE0 it lies 14.4 meV per Fe or Cr atom below them. In r²SCAN itself, the best order with opposed spins lies 53 meV per Fe or Cr atom below parallel spins.", "The d or f electrons can settle in several states. Started from orbitals that a U had ordered, they end 98 meV per atom lower than from the usual start, before PBE0 moves any atom, and that state is given. The U itself isn't in the result.", "r²SCAN had relaxed the crystal to 17.62 Å³ per atom.", "In our tests HSE06 gave gaps of over 1 eV to several magnetic chalcogenides of V to Ni that may really be metals. So this one's gap may be false too, and its energy and structure are less sure than usual.", "Band gap (PBE0): 2.48 eV, from the top of the valence bands at Γ in the minority spin to the bottom of the conduction bands at X in the other. The least direct gap within one spin is 2.80 eV, at Γ. On this structure r²SCAN's gap is 0.38 eV, from a point near k = (0.73, 0.32, 0.02) to a point near k = (0.3, 0, 0), and its least direct gap within one spin is 0.45 eV. Here k is in the reciprocal axes of the conventional cell."], "on_the_method": {"caveats": ["In our tests HSE06 gave gaps of over 1 eV to several magnetic chalcogenides of V to Ni that may really be metals. So this one's gap may be false too, and its energy and structure are less sure than usual."]}}, "run_times": {"this_calculation": ["r²SCAN single point, 13 runs (14 atoms, spin-polarised): from 7 s (5×5×5 k-mesh, light settings) to 29 s (7×7×7 k-mesh) on 4 vCPUs (AMD EPYC), summing to 3.6 min.", "r²SCAN relaxation, 2 runs (14 atoms, 6×6×6 k-mesh, spin-polarised): 37 s (5 steps) and 76 s (4 steps) on 16 vCPUs.", "r²SCAN single point, 13 runs (14 atoms): from 7 s (5×5×5 k-mesh, light settings) to 46 s (4×4×4 k-mesh, spin-polarised) on 4 vCPUs (AMD EPYC), summing to 5.0 min.", "r²SCAN single point, 5 runs (spin-polarised): from 11 s to 70 s (both of those: 14 atoms, 7×7×7 k-mesh) on 16 vCPUs, summing to 2.8 min.", "r²SCAN relaxation, 2 runs (14 atoms, spin-polarised, 5 steps): 14 s (75 k-points) and 18 s (144 k-points) on 16 vCPUs (AMD EPYC).", "r²SCAN+U single point, 4 runs (14 atoms, 4×4×4 k-mesh, spin-polarised): 18 to 35 s each on 4 vCPUs (AMD EPYC), summing to 1.8 min.", "r²SCAN+U search for the lowest filling of the orbitals, 2 runs (14 atoms, 2×2×2 k-mesh, spin-polarised, light settings): 7 to 84 s each on 4 vCPUs (AMD EPYC).", "r²SCAN+U single point, 17 runs (spin-polarised): from 6 s (14 atoms, 32 k-points, light settings) to 52 s (28 atoms, 16 k-points, light settings) on 4 vCPUs (AMD EPYC), summing to 6.0 min.", "PBE0 single point, 6 runs (14 atoms, 4×4×4 k-mesh, spin-polarised): 2.2 to 4.0 min each on 16 vCPUs, summing to 18 min.", "PBEsol+U single point, 9 runs (14 atoms, 2×2×2 k-mesh, spin-polarised): 8 to 62 s each on 4 vCPUs (AMD EPYC), summing to 3.0 min.", "PBEsol+U search for the lowest filling of the orbitals, 4 runs (14 atoms, 2×2×2 k-mesh, spin-polarised, light settings): 14 to 62 s each on 4 vCPUs (AMD EPYC), summing to 2.5 min.", "PBEsol+U single point, 10 runs (14 atoms, 2×2×2 k-mesh, spin-polarised): 6 to 36 s each on 4 vCPUs (AMD EPYC), summing to 1.9 min.", "PBE0 single point, 3 runs (14 atoms, spin-polarised): from 62 s (3×3×3 k-mesh) to 1.8 min (4×4×4 k-mesh) on 16 vCPUs, summing to 4.4 min.", "PBE0 relaxation, 3 runs (14 atoms, 4×4×4 k-mesh, spin-polarised, 5 steps): 8.6 to 12 min each on 16 vCPUs (AMD EPYC), summing to 31 min.", "PBE0 relaxation (14 atoms, 4×4×4 k-mesh, spin-polarised, 4 steps): 3.4 min on 16 vCPUs (AMD EPYC).", "r²SCAN single point with band energies, 3 runs (14 atoms, 7×7×7 k-mesh, spin-polarised): from 23 s (bands at 19 k-points) to 79 s (bands at 42 k-points) on 16 vCPUs, summing to 2.4 min.", "PBE0 single point with band energies (14 atoms, 3×3×3 k-mesh, bands at 6 k-points, spin-polarised): 61 s on 16 vCPUs (AMD EPYC).", "Together these used 19 vCPU-hours."]}}